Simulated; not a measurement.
{"formula": "BaTiSe3", "space_group": "C222_1", "property": "orbital make-up of the electronic states", "method": {"name": "r²SCAN+rVV10, with Löwdin's projections of the states", "program": "our DFT code", "known_error": "In our tests on 61 crystals, our DFT code and VASP agreed within 0.05 eV on a centre and 1 point on a share nine times in ten, but another choice of orbitals often changes a share by 10 to 60% of itself, and typically moves a centre by 0.1 eV, or by 0.3 for an early metal's d and 0.7 for a metal's p."}, "notes": ["Our DFT code projects the states on free atoms' orbitals, made orthogonal by Löwdin's method, and our own script averages over energy, so counts and shares are approximate.", "A shell's centre is the mean energy of the middle 80% of its filled states, over all its element's atoms, and its marks are the means around their 10% and 90% points. Its count includes its share of the bonds, so a formally empty shell has one too.", "Energies are from the Fermi level, and states are counted down to −17 eV. A shell may have gaps between its marks, so its centre is a mean and needn't be a level. Weight in a distant band can pull a mark far out, and the centre too.", "Densities of states are of both spins, and are converged to about 5%, except beside narrow peaks and in dips. Those at the Fermi level are averaged over about 0.1 eV, so beside a steep edge they take in its tail.", "The rest of the states lies in shells that aren't named, such as most elements' outer s, or in no orbital, as between the atoms. Most metals' empty p shells aren't projected on, so their neighbours' counts and shares take in part of that weight.", "The empty d shell of Ba is projected on for the shares, and not for the counts.", "The d shell of Ba is wide enough to take in part of the neighbours' states, so its weight at the Fermi level can be too high.", "These states are calculated without spin–orbit coupling, which would split Ba 5p and Se 4p."], "caution": "The crystal's structure or ground state is in some doubt; see the notes after the results.", "values": {"filled_shells": {"Ba 5p": {"electrons_per_atom": 6.0, "centre_eV": -13.4, "lower_mark_eV": -13.9, "upper_mark_eV": -12.6}, "Ti 3d": {"electrons_per_atom": 2.7, "centre_eV": -2.78, "lower_mark_eV": null, "upper_mark_eV": -1.1}, "Se 4p": {"electrons_per_atom": 4.8, "centre_eV": -2.66, "lower_mark_eV": -4.3, "upper_mark_eV": -0.8}}, "states_at_the_fermi_level_per_eV_per_atom": 0.054, "mean_states_per_eV_per_atom_in_ranges_from_the_fermi_level": {"−1.5 to 0 eV": 0.51, "−0.3 to 0 eV": 0.051, "0 to 0.3 eV": 0.094, "0 to 1.5 eV": 0.55}, "shares_at_the_fermi_level_percent": {"Se 4p": 54, "Ti 3d": 42, "Ba 5d": 2, "the rest": 2}, "states_at_the_fermi_level_per_eV_per_atom_of_its_element": {"Ba 5d": 0.007, "Ti 3d": 0.11, "Se 4p": 0.048}}, "structure": {"cell": {"a": 7.054, "b": 12.184, "c": 6.006}, "sites": [["Ba", "4b", 0, 0.1708, 0.25], ["Ti", "4a", 0.5442, 0, 0], ["Se", "4b", 0, 0.6671, 0.25], ["Se", "8c", 0.2441, 0.0839, 0.7658]], "relaxed_in": "r²SCAN+rVV10", "starting_structure": "a calculated one from the Open Quantum Materials Database"}, "ground_state": {"method": "r²SCAN+rVV10", "program": "our DFT code", "energy_above_hull_meV_per_atom": 0, "magnetic_order": "none"}, "notes_on_the_results": {"notes": ["Part of Ti 3d lies far down, among the s bands, which pull its lower mark down to −6.9 eV, so that isn't given as a value.", "Within 1.5 eV of the Fermi level the density of states, per eV and atom and averaged over about 0.1 eV, is highest (1.66) at +1.35 eV. Within 1.5 eV of the Fermi level it is lowest (0.040) at −0.05 eV.", "The remaining notes are on the crystal's structure and ground state.", "The ground state's bands, in r²SCAN+rVV10, touch or overlap only slightly, and that functional can close a real gap."]}, "run_times": {"this_property": ["Our DFT code, r²SCAN+rVV10 single point with density of states, 2 runs (10 atoms, 6×6×6 k-mesh, 11×11×11 k-mesh for the density of states): 41 to 79 s each on 16 vCPUs.", "Of these, the runs added for the analysis of the shells (methods run: r²SCAN+rVV10) used 21 vCPU-minutes.", "Of these, the runs added for the analysis of the Fermi level (methods run: r²SCAN+rVV10) used 11 vCPU-minutes.", "A calculation may also rest on runs that weren't added for it."]}}